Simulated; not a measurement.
{"material": "Ir(001) on Nb₂O₅(100) (B-type pentoxide structure)", "family": "metal films on oxides and halides", "design": {"metal": "Ir(001)", "substrate": "Nb2O5(100)"}, "interface": "Ir(001) on Nb₂O₅(100) (B-type pentoxide structure)", "metal_structure": "fcc", "model": "A clean film on a clean face, at 0 K. It is strained to a common cell with at least six of its atoms to a layer, and never to a smaller one or a multiple of that, even where the two lattices match, so it usually meets the face at many different sites. The work of adhesion is the work to part them, or twice the metal's surface energy if that is less. The contact angle follows from it by the Young–Dupré equation.", "method": "r²SCAN+rVV10 with PAW at 450 eV, in the DFT code. The learned potential PET-MAD searched for the face's reconstruction and the film's placing, and DFT relaxed the lowest that it found, with the ceramic's lower half held and the film's outer layers rigid. There is no dipole correction. Each material's crystal and surface energy, and an insulator's band edges, were calculated once beforehand, and aren't among this design's timed runs.", "check_against_measurements": {"summary": "The work of adhesion was compared with published wetting, mostly read at second hand (Harding 1970, Ogino 1973, Li 1992, Gladkikh 2015, and others). Nearly all is of liquid drops, whose works were divided by 0.78, the median ratio of the liquids' measured tensions to the calculated surface energies. On 46 pairs, changes were 0.73 J/m² off, against 0.84 for predicting none, but changes of substrate alone were no better than predicting none, and Fe, Co and Ni on silica came out about 1 J/m² too low. So the least change is supported only for a change of metal. A single contact angle, fitted to all pairs, does better, at 0.60. Pairs that reacted in the laboratory were left out, though some are allowed here, such as Ti on MgO. The angle was not scored, and the height and the barrier are unchecked. Three pairs that were found later, on Y₂O₃ and BaTiO₃, were missed by 0.4 to 0.6 J/m², and leave those figures nearly as they are. Only 16 of the listed crystals were compared, so the rest are unchecked, as are films of Sb, Bi and compounds.", "properties": {"work of adhesion": {"bar": "missed, with an error in a change of 0.73 J/m² where at most 0.45 was allowed, and 73% of signs right where 80% were needed", "least_change_taken_as_resolved": "0.8 J/m²"}}, "failed": {"a work of adhesion's change between two substrates": "an error in a change of 0.68 J/m², against a bar of 0.45 and 0.60 for predicting no change"}}, "warnings": ["There is no Hubbard U, and no spin unless the metal is a magnet, so electrons that pass to the oxide's cations are poorly described."], "work_of_adhesion_J_per_m2": 1.8, "work_to_part_J_per_m2": 1.8, "work_to_part_before_sides_relax_J_per_m2": 2.99, "work_to_part_by_PET_MAD_J_per_m2": 1.05, "given_back_as_sides_relax_J_per_m2": {"film": 0.1, "ceramic": 1.1}, "contact_angle_degrees": 120, "metal_surface_energy_J_per_m2": 3.55, "ceramic_surface_energy_mean_of_both_faces_J_per_m2": 1.17, "first_layer_above_highest_ceramic_atom_angstrom": 1.59, "first_layer_to_nearest_ceramic_atom": {"Ir–O": {"least_angstrom": 2.0, "mean_angstrom": 2.27, "film_atoms": 14, "film_atoms_near_the_least": 11, "near_means_within_angstrom": 0.35}, "Ir–Nb": {"least_angstrom": 2.76, "mean_angstrom": 2.96, "film_atoms": 14, "film_atoms_near_the_least": 11, "near_means_within_angstrom": 0.35}}, "in_the_top_angstrom_of_a_cell_of_the_bare_face": "4 O and 2 Nb", "area_angstrom2": 108.0, "film_principal_strains": [0.026, 0.0233], "angle_as_laid_between_film_shortest_in_plane_bond_and_face_shortest_repeat_degrees": 0.0, "k_mesh": [5, 2, 1], "electron_barrier_with_HSE06_edges_eV": 1.14, "ceramic_HSE06_gap_on_its_mesh_eV": 4.18, "barrier_range_over_the_middle_atoms_eV": 0.94, "barrier_definition": "The bulk's HSE06 conduction edge, lined up on the electrostatic potential at the slab's middle atoms, less the slab's r²SCAN+rVV10 Fermi level. The range is the span of those atoms' line-ups. That span is between single sites of a thin, relaxed slab, and isn't the mean's error. In 173 test designs the innermost atoms alone moved the mean by at most about 0.25 eV.", "bulk_HSE06_and_r2SCAN_edges_seconds_on_16_CPUs": 34, "crystals": ["Nb₂O₅ is indexed in C2/c, with a = 12.775 Å, b = 4.868 Å, c = 5.549 Å, β = 105.1°, as DFT relaxed it. It started from the Crystallography Open Database's entry 1528678, which PET-MAD relaxed first."], "structure_relaxed_by_PET_MAD": {"cell_angstrom": [[0.0, 5.549, 0.0], [-19.472, 0.0, 0.0], [0.0, 0.0, 29.87]], "elements": ["O", "O", "O", "O", "O", "O", "O", "O", "Nb", "Nb", "Nb", "Nb", "Nb", "Nb", "Nb", "Nb", "O", "O", "O", "O", "O", "O", "O", "O", "O", "O", "O", "O", "O", "O", "O", "O", "O", "O", "O", "O", "O", "O", "O", "O", "Nb", "Nb", "Nb", "Nb", "Nb", "Nb", "Nb", "Nb", "O", "O", "O", "O", "O", "O", "O", "O", "O", "O", "O", "O", "O", "O", "O", "O", "Nb", "Nb", "Nb", "Nb", "Nb", "Nb", "Nb", "Nb", "O", "O", "O", "O", "O", "O", "O", "O", "O", "O", "O", "O", "O", "O", "O", "O", "O", "O", "O", "O", "O", "O", "O", "O", "Nb", "Nb", "Nb", "Nb", "Nb", "Nb", "Nb", "Nb", "O", "O", "O", "O", "O", "O", "O", "O", "Ir", "Ir", "Ir", "Ir", "Ir", "Ir", "Ir", "Ir", "Ir", "Ir", "Ir", "Ir", "Ir", "Ir", "Ir", "Ir", "Ir", "Ir", "Ir", "Ir", "Ir", "Ir", "Ir", "Ir", "Ir", "Ir", "Ir", "Ir", "Ir", "Ir", "Ir", "Ir", "Ir", "Ir", "Ir", "Ir", "Ir", "Ir", "Ir", "Ir", "Ir", "Ir", "Ir", "Ir", "Ir", "Ir", "Ir", "Ir", "Ir", "Ir", "Ir", "Ir", "Ir", "Ir", "Ir", "Ir"], "positions_angstrom": [[-9.897, 3.456, 5.5], [-5.029, 3.456, 5.5], [-0.161, 3.456, 5.5], [-14.765, 3.456, 5.5], [-14.441, 0.683, 5.501], [-9.573, 0.683, 5.501], [-4.705, 0.683, 5.501], [-19.309, 0.683, 5.501], [-13.524, 4.612, 6.29], [-8.656, 4.612, 6.29], [-3.788, 4.612, 6.29], [-18.392, 4.612, 6.29], [-10.818, 1.837, 6.291], [-5.95, 1.837, 6.291], [-1.082, 1.837, 6.291], [-15.686, 1.837, 6.291], [-12.282, 3.198, 6.31], [-7.414, 3.198, 6.31], [-2.546, 3.198, 6.31], [-17.15, 3.198, 6.31], [-12.056, 0.423, 6.31], [-7.188, 0.423, 6.31], [-2.32, 0.423, 6.31], [-16.924, 0.423, 6.31], [-10.239, 1.952, 8.089], [-5.371, 1.952, 8.089], [-0.503, 1.952, 8.089], [-15.107, 1.952, 8.089], [-14.102, 4.726, 8.088], [-9.233, 4.726, 8.088], [-4.365, 4.726, 8.088], [-18.97, 4.726, 8.088], [-12.448, 1.088, 9.42], [-7.579, 1.088, 9.42], [-2.711, 1.088, 9.42], [-17.316, 1.088, 9.42], [-11.893, 3.862, 9.42], [-7.025, 3.862, 9.42], [-2.157, 3.862, 9.42], [-16.761, 3.862, 9.42], [-10.918, 2.398, 9.815], [-6.05, 2.398, 9.815], [-1.182, 2.398, 9.815], [-15.786, 2.398, 9.815], [-13.422, 5.172, 9.814], [-8.554, 5.172, 9.814], [-3.686, 5.172, 9.814], [-18.29, 5.172, 9.814], [-10.087, 0.518, 10.628], [-5.218, 0.518, 10.628], [-0.35, 0.518, 10.628], [-14.955, 0.518, 10.628], [-14.254, 3.292, 10.628], [-9.386, 3.292, 10.628], [-4.518, 3.292, 10.628], [-19.122, 3.292, 10.628], [-11.831, 2.229, 11.737], [-6.955, 2.227, 11.74], [-2.085, 2.23, 11.744], [-16.697, 2.233, 11.745], [-12.521, 5.002, 11.738], [-7.646, 5.003, 11.738], [-2.778, 5.009, 11.746], [-17.39, 5.007, 11.743], [-10.972, 0.33, 12.495], [-6.094, 0.334, 12.491], [-1.247, 0.352, 12.527], [-15.863, 0.345, 12.543], [-13.379, 3.11, 12.499], [-8.498, 3.107, 12.515], [-3.612, 3.12, 12.546], [-18.228, 3.127, 12.524], [-10.022, 4.419, 12.935], [-5.141, 4.427, 12.949], [-0.273, 4.446, 12.95], [-14.887, 4.432, 12.939], [-14.338, 1.656, 12.948], [-9.458, 1.648, 12.937], [-4.588, 1.657, 12.941], [-19.201, 1.672, 12.949], [-12.71, 3.53, 14.299], [-7.864, 3.543, 14.308], [-2.935, 3.53, 14.32], [-17.539, 3.55, 14.318], [-11.643, 0.765, 14.28], [-6.78, 0.759, 14.282], [-1.934, 0.775, 14.319], [-16.546, 0.755, 14.315], [-14.407, 5.304, 15.766], [-9.443, 5.35, 15.835], [-4.506, 5.337, 15.844], [-19.082, 5.445, 15.772], [-10.04, 2.57, 15.823], [-5.071, 2.532, 15.767], [-0.382, 2.67, 15.763], [-14.967, 2.556, 15.841], [-13.411, 3.657, 16.014], [-8.517, 3.671, 16.06], [-3.622, 3.666, 16.084], [-18.304, 3.622, 16.024], [-10.973, 0.899, 16.01], [-6.067, 0.883, 15.987], [-1.161, 0.85, 16.025], [-15.857, 0.89, 16.075], [-12.521, 1.992, 16.719], [-7.527, 2.041, 16.746], [-2.733, 2.019, 17.079], [-17.471, 1.989, 16.769], [-11.944, 4.828, 16.747], [-6.941, 4.775, 16.711], [-1.998, 4.763, 16.764], [-16.74, 4.793, 17.079], [-29.185, 4.605, 18.787], [-26.426, 4.639, 18.728], [-23.632, 4.603, 18.81], [-20.863, 4.666, 18.713], [-18.127, 4.664, 18.682], [-15.275, 4.622, 18.679], [-32.007, 4.634, 18.697], [-29.226, 7.385, 18.79], [-26.401, 7.405, 18.695], [-23.664, 7.4, 18.686], [-20.81, 7.439, 18.672], [-18.077, 7.441, 18.716], [-15.312, 7.376, 18.807], [-31.986, 7.415, 18.735], [-30.617, 6.073, 20.595], [-27.801, 6.05, 20.57], [-25.05, 6.09, 20.54], [-22.246, 6.06, 20.584], [-19.469, 6.067, 20.51], [-16.692, 6.067, 20.607], [-13.891, 6.018, 20.542], [-30.614, 3.276, 20.571], [-27.798, 3.3, 20.594], [-25.055, 3.246, 20.542], [-22.25, 3.291, 20.607], [-19.477, 3.291, 20.509], [-16.695, 3.287, 20.586], [-13.894, 3.314, 20.538], [-29.208, 4.661, 22.453], [-26.427, 4.661, 22.453], [-23.645, 4.661, 22.453], [-20.863, 4.661, 22.453], [-18.081, 4.661, 22.453], [-15.3, 4.661, 22.453], [-31.99, 4.661, 22.453], [-29.208, 7.435, 22.453], [-26.427, 7.435, 22.453], [-23.645, 7.435, 22.453], [-20.863, 7.435, 22.453], [-18.081, 7.435, 22.453], [-15.3, 7.435, 22.453], [-31.99, 7.435, 22.453], [-30.599, 6.048, 24.37], [-27.818, 6.048, 24.37], [-25.036, 6.048, 24.37], [-22.254, 6.048, 24.37], [-19.472, 6.048, 24.37], [-16.69, 6.048, 24.37], [-13.909, 6.048, 24.37], [-30.599, 3.274, 24.37], [-27.818, 3.274, 24.37], [-25.036, 3.274, 24.37], [-22.254, 3.274, 24.37], [-19.472, 3.274, 24.37], [-16.69, 3.274, 24.37], [-13.909, 3.274, 24.37]]}, "structure_relaxed_by_DFT": {"cell_angstrom": [[0.0, 5.549, 0.0], [-19.472, 0.0, 0.0], [0.0, 0.0, 29.87]], "elements": ["O", "O", "O", "O", "O", "O", "O", "O", "Nb", "Nb", "Nb", "Nb", "Nb", "Nb", "Nb", "Nb", "O", "O", "O", "O", "O", "O", "O", "O", "O", "O", "O", "O", "O", "O", "O", "O", "O", "O", "O", "O", "O", "O", "O", "O", "Nb", "Nb", "Nb", "Nb", "Nb", "Nb", "Nb", "Nb", "O", "O", "O", "O", "O", "O", "O", "O", "O", "O", "O", "O", "O", "O", "O", "O", "Nb", "Nb", "Nb", "Nb", "Nb", "Nb", "Nb", "Nb", "O", "O", "O", "O", "O", "O", "O", "O", "O", "O", "O", "O", "O", "O", "O", "O", "O", "O", "O", "O", "O", "O", "O", "O", "Nb", "Nb", "Nb", "Nb", "Nb", "Nb", "Nb", "Nb", "O", "O", "O", "O", "O", "O", "O", "O", "Ir", "Ir", "Ir", "Ir", "Ir", "Ir", "Ir", "Ir", "Ir", "Ir", "Ir", "Ir", "Ir", "Ir", "Ir", "Ir", "Ir", "Ir", "Ir", "Ir", "Ir", "Ir", "Ir", "Ir", "Ir", "Ir", "Ir", "Ir", "Ir", "Ir", "Ir", "Ir", "Ir", "Ir", "Ir", "Ir", "Ir", "Ir", "Ir", "Ir", "Ir", "Ir", "Ir", "Ir", "Ir", "Ir", "Ir", "Ir", "Ir", "Ir", "Ir", "Ir", "Ir", "Ir", "Ir", "Ir"], "positions_angstrom": [[-9.897, 3.456, 5.5], [-5.029, 3.456, 5.5], [-0.161, 3.456, 5.5], [-14.765, 3.456, 5.5], [-14.441, 0.683, 5.501], [-9.573, 0.683, 5.501], [-4.705, 0.683, 5.501], [-19.309, 0.683, 5.501], [-13.524, 4.612, 6.29], [-8.656, 4.612, 6.29], [-3.788, 4.612, 6.29], [-18.392, 4.612, 6.29], [-10.818, 1.837, 6.291], [-5.95, 1.837, 6.291], [-1.082, 1.837, 6.291], [-15.686, 1.837, 6.291], [-12.282, 3.198, 6.31], [-7.414, 3.198, 6.31], [-2.546, 3.198, 6.31], [-17.15, 3.198, 6.31], [-12.056, 0.423, 6.31], [-7.188, 0.423, 6.31], [-2.32, 0.423, 6.31], [-16.924, 0.423, 6.31], [-10.239, 1.952, 8.089], [-5.371, 1.952, 8.089], [-0.503, 1.952, 8.089], [-15.107, 1.952, 8.089], [-14.102, 4.726, 8.088], [-9.233, 4.726, 8.088], [-4.365, 4.726, 8.088], [-18.97, 4.726, 8.088], [-12.448, 1.088, 9.42], [-7.579, 1.088, 9.42], [-2.711, 1.088, 9.42], [-17.316, 1.088, 9.42], [-11.893, 3.862, 9.42], [-7.025, 3.862, 9.42], [-2.157, 3.862, 9.42], [-16.761, 3.862, 9.42], [-10.918, 2.398, 9.815], [-6.05, 2.398, 9.815], [-1.182, 2.398, 9.815], [-15.786, 2.398, 9.815], [-13.422, 5.172, 9.814], [-8.554, 5.172, 9.814], [-3.686, 5.172, 9.814], [-18.29, 5.172, 9.814], [-10.087, 0.518, 10.628], [-5.218, 0.518, 10.628], [-0.35, 0.518, 10.628], [-14.955, 0.518, 10.628], [-14.254, 3.292, 10.628], [-9.386, 3.292, 10.628], [-4.518, 3.292, 10.628], [-19.122, 3.292, 10.628], [-11.818, 2.233, 11.737], [-6.933, 2.236, 11.74], [-2.09, 2.247, 11.706], [-16.709, 2.238, 11.717], [-12.532, 4.994, 11.741], [-7.652, 4.991, 11.737], [-2.778, 5.034, 11.71], [-17.398, 5.006, 11.707], [-10.978, 0.356, 12.453], [-6.12, 0.352, 12.443], [-1.249, 0.381, 12.539], [-15.828, 0.362, 12.517], [-13.326, 3.144, 12.656], [-8.478, 3.136, 12.679], [-3.613, 3.14, 12.522], [-18.197, 3.155, 12.511], [-10.038, 4.428, 12.91], [-5.134, 4.453, 12.928], [-0.266, 4.482, 12.937], [-14.908, 4.426, 12.913], [-14.366, 1.656, 12.95], [-9.454, 1.634, 12.956], [-4.555, 1.668, 12.941], [-19.217, 1.714, 12.92], [-12.819, 3.554, 14.367], [-7.985, 3.48, 14.415], [-2.823, 3.64, 14.213], [-17.484, 3.604, 14.261], [-11.688, 0.882, 14.193], [-6.8, 0.81, 14.192], [-1.924, 0.866, 14.299], [-16.647, 0.762, 14.23], [-14.407, 5.384, 15.648], [-9.52, 5.207, 15.63], [-4.401, 5.422, 15.83], [-19.004, 5.596, 15.625], [-9.848, 2.306, 16.456], [-4.912, 2.622, 15.57], [-0.364, 2.84, 15.66], [-15.034, 2.651, 15.576], [-13.604, 3.66, 16.339], [-8.463, 3.791, 16.451], [-3.467, 3.777, 15.983], [-18.254, 3.755, 15.968], [-10.97, 0.807, 15.884], [-5.923, 1.027, 15.797], [-1.04, 1.009, 15.97], [-15.808, 0.978, 15.905], [-12.45, 2.082, 16.563], [-7.258, 2.161, 16.633], [-2.673, 2.181, 17.008], [-17.431, 2.12, 16.641], [-12.012, 4.91, 16.634], [-6.876, 4.951, 16.553], [-1.9, 4.893, 16.623], [-16.738, 4.934, 16.995], [-29.155, 4.884, 18.676], [-26.412, 4.902, 18.578], [-23.618, 4.86, 18.669], [-20.83, 4.885, 18.587], [-18.12, 4.899, 18.572], [-15.185, 4.842, 18.513], [-31.936, 4.897, 18.597], [-29.206, 7.682, 18.537], [-26.386, 7.663, 18.603], [-23.661, 7.662, 18.579], [-20.752, 7.663, 18.574], [-18.041, 7.655, 18.585], [-15.245, 7.636, 18.66], [-32.001, 7.656, 18.574], [-30.558, 6.325, 20.458], [-27.785, 6.308, 20.42], [-25.008, 6.316, 20.43], [-22.21, 6.278, 20.434], [-19.428, 6.293, 20.394], [-16.648, 6.289, 20.45], [-13.867, 6.265, 20.406], [-30.574, 3.489, 20.428], [-27.78, 3.506, 20.437], [-25.003, 3.504, 20.413], [-22.234, 3.526, 20.448], [-19.434, 3.518, 20.395], [-16.653, 3.509, 20.421], [-13.866, 3.532, 20.416], [-29.175, 4.903, 22.31], [-26.393, 4.903, 22.31], [-23.611, 4.903, 22.31], [-20.83, 4.903, 22.31], [-18.048, 4.903, 22.31], [-15.266, 4.903, 22.31], [-31.957, 4.903, 22.31], [-29.175, 7.677, 22.31], [-26.393, 7.677, 22.31], [-23.611, 7.677, 22.31], [-20.83, 7.677, 22.31], [-18.048, 7.677, 22.31], [-15.266, 7.677, 22.31], [-31.957, 7.677, 22.31], [-30.566, 6.29, 24.227], [-27.784, 6.29, 24.227], [-25.002, 6.29, 24.227], [-22.22, 6.29, 24.227], [-19.439, 6.29, 24.227], [-16.657, 6.29, 24.227], [-13.875, 6.29, 24.227], [-30.566, 3.516, 24.227], [-27.784, 3.516, 24.227], [-25.002, 3.516, 24.227], [-22.22, 3.516, 24.227], [-19.439, 3.516, 24.227], [-16.657, 3.516, 24.227], [-13.875, 3.516, 24.227]]}, "run_times": ["search of a film's placings with PET-MAD (168 atoms): 114 s on 16 vCPUs (Intel Xeon).", "r²SCAN+rVV10 relaxation of a slab, 7 runs (56 to 168 atoms): 64 to 5,027 s each on 16 vCPUs (AMD EPYC, Intel Xeon).", "r²SCAN+rVV10 levels of a slab (168 atoms): 271 s on 16 vCPUs (AMD EPYC)."]}